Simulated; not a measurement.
{"material": "amorphous Si₀.₆Zr₀.₄O₁.₇₁N₀.₁₉ on GaN", "family": "amorphous insulators on GaN and silicon carbide", "design": {"channel": "GaN", "host": "Si", "guest": "Zr", "share": 0.4, "nitrogen": 0.1}, "what": "one cell of amorphous Si₀.₆Zr₀.₄O₁.₇₁N₀.₁₉", "formula": "Zr15N8O64Si23", "method": "Quenched from the melt with the learned potential PET-MAD, which also gave the vibrations, and relaxed with its cell in r²SCAN (our DFT code). The gap with vibrations is from one snapshot, so its difference from the gap at rest is noisy. A gap is at Γ. It passes over one filled level for every 20 anions, and up to as many empty ones that are spread over fewer than ten atoms. The optical permittivity is from r²SCAN in VASP.", "check_against_measurements": {"summary": "Barriers for holes were compared with 18 photoemission values from three groups, mostly of simple oxides on GaN. A change of insulator within one group's values was 0.63 eV off, against 1.03 eV for predicting no change, but among the metal oxides alone it was hardly better than predicting no change. Barriers for electrons failed the same check (1.6 eV off, no better than no change), and oxynitrides, the interface's own dipole and the other properties are unchecked.", "properties": {"barrier for holes": {"bar": "missed, with an error in a change of 0.63 eV, where 0.5 was allowed and predicting no change gives 1.03", "least_change_taken_as_resolved": "0.65 eV"}}, "failed": {"barrier for electrons": "an error in a change of 1.63 eV, against a bar of 0.50 and 1.60 for predicting no change"}}, "known_limit": "Against 12 measured cases on GaN and SiC, ten of this method's conduction edges were within about 0.8 eV, as often high as low. MgO's was about 3 eV too low, and that of an oxide of Al and Ti 1.5 eV too high. So a change in the barrier for electrons between insulators was no better than predicting none.", "caveats": ["By our own rule, a cell is partly crystallised if its cations' strongest Bragg peak is over half a perfect crystal's. Glassy ones have 0.15 to 0.4 of it, and some lie between.", "The hybrid's gaps of these glasses can miss those of real films by about 2 eV either way. Silica's is 9.9 eV against a measured 8.9 (Afanas'ev and Stesmans, 2000), and MgO's barriers on GaN are 2.3 eV for holes and 0.1 for electrons, against a measured 1.2 and 2.8 (Supardan and colleagues, 2019)."], "quench_ps": 13.8, "partly_crystallised": false, "density_g_cm3": 3.557, "optical_permittivity_zz": 3.318, "gap_ev": {"r2scan": 4.101, "hse06": 5.158, "dielectric_dependent_pbe0": 6.399, "dielectric_dependent_pbe0_with_vibrations": 5.971}, "cations": {"Si": {"anions_around": 4.0, "median_bond_angstrom": 1.633}, "Zr": {"anions_around": 6.2, "median_bond_angstrom": 2.137}}, "largest_force_left_ev_angstrom": 0.049, "structure_from_learned_potential": {"lattice_angstrom": [[11.363, 0.0, 0.0], [0.0, 11.363, 0.0], [0.0, 0.0, 11.363]], "sites_fractional": [["Zr", 0.8161, 0.6823, 0.0322], ["O", 0.7471, 0.756, 0.1754], ["O", 0.6918, 0.4752, 0.3602], ["Zr", 0.5668, 0.7987, 0.4597], ["Si", 0.0987, 0.7923, 0.43], ["Zr", 0.9009, 0.065, 0.1314], ["O", 0.9984, 0.3307, 0.8966], ["Si", 0.4532, 0.5586, 0.1092], ["Si", 0.4119, 0.5218, 0.4558], ["O", 0.7242, 0.9868, 0.2275], ["Si", 0.8268, 0.4505, 0.3911], ["O", 0.3785, 0.8576, 0.4241], ["O", 0.5919, 0.4659, 0.7738], ["Si", 0.3163, 0.1157, 0.2982], ["Si", 0.0457, 0.5614, 0.1409], ["Si", 0.3237, 0.4112, 0.7071], ["O", 0.9016, 0.7028, 0.5866], ["O", 0.3779, 0.4385, 0.1159], ["Si", 0.0306, 0.6655, 0.6392], ["O", 0.7248, 0.5653, 0.9448], ["O", 0.3793, 0.9039, 0.6718], ["O", 0.3118, 0.1132, 0.6141], ["N", 0.4853, 0.5805, 0.9618], ["Zr", 0.2281, 0.3634, 0.1236], ["O", 0.9958, 0.6969, 0.1487], ["O", 0.2042, 0.2624, 0.9826], ["Si", 0.1445, 0.5436, 0.4124], ["O", 0.2712, 0.2915, 0.4747], ["O", 0.1154, 0.9074, 0.5181], ["O", 0.3227, 0.5238, 0.7941], ["O", 0.5384, 0.1218, 0.6549], ["O", 0.2157, 0.0637, 0.3869], ["N", 0.4048, 0.2882, 0.735], ["O", 0.6141, 0.3598, 0.9565], ["Zr", 0.5849, 0.2873, 0.7714], ["Zr", 0.4283, 0.2523, 0.5398], ["O", 0.8895, 0.371, 0.2915], ["O", 0.3284, 0.8597, 0.0623], ["O", 0.3034, 0.7364, 0.8769], ["O", 0.5734, 0.5177, 0.1772], ["Si", 0.9064, 0.3626, 0.1504], ["O", 0.7431, 0.2244, 0.6808], ["O", 0.5892, 0.3407, 0.5784], ["N", 0.6201, 0.2818, 0.2332], ["Zr", 0.7036, 0.0336, 0.6064], ["Zr", 0.647, 0.2219, 0.064], ["O", 0.3899, 0.6641, 0.1786], ["O", 0.5079, 0.9282, 0.8451], ["O", 0.2855, 0.5444, 0.3945], ["O", 0.2761, 0.2307, 0.2287], ["Si", 0.0625, 0.2428, 0.9882], ["O", 0.6132, 0.9802, 0.4527], ["O", 0.979, 0.9135, 0.1507], ["Si", 0.5883, 0.4179, 0.2813], ["O", 0.7018, 0.1842, 0.4588], ["O", 0.7316, 0.9947, 0.7731], ["Zr", 0.0052, 0.068, 0.4523], ["O", 0.4364, 0.1386, 0.3846], ["O", 0.0605, 0.2085, 0.5407], ["N", 0.1646, 0.8045, 0.2931], ["O", 0.824, 0.3793, 0.5157], ["N", 0.1421, 0.5207, 0.0341], ["O", 0.4747, 0.4177, 0.3756], ["Si", 0.2596, 0.8574, 0.9383], ["N", 0.9576, 0.8028, 0.3726], ["O", 0.0897, 0.4297, 0.4763], ["O", 0.4865, 0.639, 0.4689], ["O", 0.1028, 0.5303, 0.2714], ["O", 0.0393, 0.3033, 0.1269], ["Si", 0.7212, 0.2897, 0.5546], ["Si", 0.0159, 0.8096, 0.8548], ["Si", 0.7926, 0.9477, 0.8904], ["Zr", 0.2858, 0.9639, 0.5252], ["O", 0.2985, 0.9905, 0.8928], ["O", 0.1206, 0.8472, 0.9434], ["Si", 0.1499, 0.3184, 0.5442], ["Zr", 0.3476, 0.8216, 0.2431], ["O", 0.0165, 0.1126, 0.0061], ["Si", 0.4979, 0.8414, 0.7326], ["O", 0.3873, 0.4556, 0.5824], ["Si", 0.6055, 0.5006, 0.9107], ["O", 0.0352, 0.5518, 0.7237], ["O", 0.946, 0.1086, 0.2976], ["O", 0.7727, 0.0486, 0.9952], ["Si", 0.6555, 0.8628, 0.1874], ["O", 0.1902, 0.3669, 0.6755], ["O", 0.5165, 0.1485, 0.909], ["Si", 0.8633, 0.7094, 0.4476], ["O", 0.9305, 0.9219, 0.8534], ["N", 0.1161, 0.6633, 0.5063], ["O", 0.6003, 0.8561, 0.6345], ["O", 0.7575, 0.8187, 0.9405], ["O", 0.5486, 0.8331, 0.2807], ["O", 0.8243, 0.2556, 0.0988], ["O", 0.4832, 0.7011, 0.7548], ["Zr", 0.4611, 0.9948, 0.0234], ["O", 0.0683, 0.7761, 0.7254], ["O", 0.5457, 0.0983, 0.1388], ["O", 0.8905, 0.5767, 0.3977], ["Si", 0.3981, 0.6338, 0.8493], ["Zr", 0.4018, 0.0816, 0.7683], ["Si", 0.023, 0.8097, 0.2338], ["O", 0.8681, 0.0227, 0.5419], ["O", 0.3565, 0.0074, 0.2118], ["O", 0.9585, 0.687, 0.9102], ["Zr", 0.6116, 0.1045, 0.3207], ["O", 0.5749, 0.879, 0.0704], ["N", 0.9144, 0.4995, 0.0888], ["O", 0.7285, 0.7444, 0.4389], ["Zr", 0.0251, 0.5047, 0.8975]]}, "structure_after_r2scan": {"lattice_angstrom": [[11.662, 0.026, 0.07], [0.026, 11.239, 0.017], [0.07, 0.017, 11.221]], "sites_fractional": [["Zr", 0.8185, 0.6789, 0.0356], ["O", 0.7449, 0.7508, 0.1791], ["O", 0.6892, 0.4788, 0.3571], ["Zr", 0.5683, 0.797, 0.4572], ["Si", 0.096, 0.7944, 0.4282], ["Zr", 0.9006, 0.066, 0.133], ["O", 0.9994, 0.3278, 0.8963], ["Si", 0.4493, 0.559, 0.1099], ["Si", 0.4097, 0.5217, 0.454], ["O", 0.725, 0.985, 0.2247], ["Si", 0.8203, 0.4543, 0.3913], ["O", 0.3784, 0.8563, 0.4241], ["O", 0.5924, 0.4685, 0.7743], ["Si", 0.3234, 0.1168, 0.2957], ["Si", 0.045, 0.5594, 0.1413], ["Si", 0.3233, 0.4093, 0.7087], ["O", 0.9049, 0.7067, 0.5886], ["O", 0.372, 0.4403, 0.1126], ["Si", 0.031, 0.6665, 0.6383], ["O", 0.7217, 0.5666, 0.9492], ["O", 0.3793, 0.9016, 0.6722], ["O", 0.3173, 0.1118, 0.6107], ["N", 0.4848, 0.5837, 0.9622], ["Zr", 0.2257, 0.3659, 0.1235], ["O", 0.994, 0.6943, 0.1533], ["O", 0.2006, 0.2623, 0.983], ["Si", 0.1472, 0.5413, 0.4126], ["O", 0.2746, 0.2907, 0.4758], ["O", 0.1134, 0.9097, 0.5174], ["O", 0.3226, 0.5217, 0.7978], ["O", 0.5375, 0.1215, 0.6532], ["O", 0.2286, 0.0594, 0.3854], ["N", 0.4043, 0.2867, 0.735], ["O", 0.6111, 0.3613, 0.959], ["Zr", 0.5799, 0.2886, 0.7734], ["Zr", 0.4301, 0.2529, 0.536], ["O", 0.8857, 0.3721, 0.2941], ["O", 0.33, 0.8588, 0.0615], ["O", 0.3029, 0.7364, 0.8755], ["O", 0.5662, 0.5178, 0.1769], ["Si", 0.9068, 0.3616, 0.152], ["O", 0.7347, 0.2262, 0.6835], ["O", 0.5852, 0.3427, 0.5773], ["N", 0.6222, 0.2821, 0.2305], ["Zr", 0.6979, 0.0331, 0.6079], ["Zr", 0.6523, 0.2206, 0.0614], ["O", 0.3876, 0.6645, 0.1833], ["O", 0.5053, 0.927, 0.845], ["O", 0.2853, 0.5446, 0.3945], ["O", 0.2784, 0.2315, 0.2268], ["Si", 0.0629, 0.241, 0.9899], ["O", 0.6122, 0.9804, 0.4523], ["O", 0.9734, 0.9102, 0.1446], ["Si", 0.588, 0.4182, 0.2809], ["O", 0.6988, 0.1853, 0.4581], ["O", 0.7334, 0.9878, 0.7726], ["Zr", 0.9997, 0.0644, 0.46], ["O", 0.4412, 0.1426, 0.3783], ["O", 0.0689, 0.2024, 0.5449], ["N", 0.1605, 0.8079, 0.2891], ["O", 0.8148, 0.3835, 0.5182], ["N", 0.1389, 0.5208, 0.0319], ["O", 0.4744, 0.4156, 0.3752], ["Si", 0.2603, 0.8591, 0.9381], ["N", 0.9578, 0.8075, 0.374], ["O", 0.0947, 0.4262, 0.4779], ["O", 0.485, 0.6384, 0.4642], ["O", 0.105, 0.5257, 0.2708], ["O", 0.0375, 0.3017, 0.13], ["Si", 0.7145, 0.2916, 0.555], ["Si", 0.0195, 0.8112, 0.8568], ["Si", 0.7989, 0.9484, 0.89], ["Zr", 0.2834, 0.9605, 0.5279], ["O", 0.299, 0.9929, 0.8915], ["O", 0.1239, 0.8496, 0.9427], ["Si", 0.1551, 0.3144, 0.5466], ["Zr", 0.342, 0.8228, 0.2451], ["O", 0.0183, 0.1095, 0.0086], ["Si", 0.4948, 0.8398, 0.7316], ["O", 0.3858, 0.4564, 0.5828], ["Si", 0.6048, 0.5043, 0.9126], ["O", 0.0352, 0.5498, 0.7204], ["O", 0.9478, 0.1049, 0.3009], ["O", 0.7783, 0.0531, 0.9925], ["Si", 0.6563, 0.8609, 0.1846], ["O", 0.1931, 0.3652, 0.679], ["O", 0.5176, 0.1496, 0.9076], ["Si", 0.8628, 0.7145, 0.4498], ["O", 0.9344, 0.9241, 0.8522], ["N", 0.1146, 0.6633, 0.504], ["O", 0.5964, 0.8557, 0.6339], ["O", 0.7672, 0.8199, 0.9462], ["O", 0.5506, 0.8355, 0.2792], ["O", 0.8261, 0.2557, 0.0998], ["O", 0.48, 0.698, 0.7515], ["Zr", 0.4652, 0.9927, 0.0238], ["O", 0.0708, 0.7765, 0.7253], ["O", 0.5519, 0.0964, 0.1361], ["O", 0.8846, 0.5803, 0.3974], ["Si", 0.397, 0.633, 0.8495], ["Zr", 0.4018, 0.0831, 0.7679], ["Si", 0.0217, 0.8115, 0.2324], ["O", 0.862, 0.0271, 0.545], ["O", 0.3643, 0.0087, 0.2064], ["O", 0.9619, 0.6881, 0.9126], ["Zr", 0.6122, 0.1036, 0.3182], ["O", 0.5795, 0.8757, 0.0655], ["N", 0.9171, 0.4989, 0.0884], ["O", 0.7309, 0.7513, 0.4445], ["Zr", 0.0257, 0.503, 0.8959]]}, "run_times": ["r²SCAN and HSE06 on the channel's crystal in our DFT code (4 atoms): 11 s on 16 vCPUs (Intel Xeon).", "melt, quench and vibrations of the glass with PET-MAD, 6 runs (110 atoms): 1,999 to 2,077 s each on 4 vCPUs (AMD EPYC).", "r²SCAN relaxation of the glass in our DFT code, 6 runs (110 atoms): 209 to 580 s each on 16 vCPUs (Intel Xeon).", "levels of the glass in our DFT code, once with HSE06 and twice with dielectric-dependent PBE0, 6 runs (110 atoms): 206 to 447 s each on 16 vCPUs (AMD EPYC, Intel Xeon).", "melt and quench of the insulator on the channel with PET-MAD, 10 runs (293 atoms): 727 to 2,037 s each on 16 vCPUs (AMD EPYC, Intel Xeon).", "r²SCAN relaxation of the stack in our DFT code, 10 runs (383 atoms): 413 to 1,326 s each on 16 vCPUs (AMD EPYC, Intel Xeon)."]}